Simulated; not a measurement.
{"material": "Pnma TiSi(210) on P2₁/m Ta₂Se₃(10-1)", "family": "joints between two conductors", "design": {"substrate": "Ta2Se3", "film": "TiSi", "fit": 1}, "method": "One abrupt interface between two stoichiometric slabs in vacuum, at 0 K, with the film strained to the substrate. Indices are on the axes of each space group's standard setting. Each crystal was relaxed beforehand in r²SCAN+rVV10 in VASP. The learned potential PET-MAD ranked its faces and endings, and with D3 chose the arrangement, and but for magnetic metals and some other magnets set the film's thinning and inner displacements and each slab's far face, which DFT holds as they are. r²SCAN+rVV10 in our DFT code (PAW, 480 eV, dipole correction) relaxed up to 6 Å on each side of the interface, and the same atoms of each slab alone, for up to three pairs of endings. The values are those of the pair with the highest work of separation less the cost of its two cuts, which is the potential's less what the bare slabs gain in DFT.", "check_against_measurements": {"summary": "The works were compared with published values for 30 pairs. The 6 pairs of solid elements, whose values rest on estimated surface energies, were 0.27 J/m² off (root mean square), but the 24 of a metal on a carbide, nitride or boride, mostly measured as liquid drops and then raised by 28% (the median by which the solid metals' calculated surface energies exceed their liquids' measured surface tensions), were 1.3 J/m² too high on average, and their differences hardly beat predicting none (1.15 against 1.26 J/m²). The work functions of 41 faces, nearly all of elements, were 0.31 eV off, and 0.11 eV too low on average. Works between other compounds, and the distance, are unchecked. About a fifth of the library was added after this comparison: most of its magnets, ordered alloys and semimetals, every crystal of over 24 atoms, and those with Pr, Nd or a noble gas.", "properties": {"work of separation": {"bar": "missed, with an error in a change of 1.18 J/m², against a bar of 0.45 and 1.44 for predicting no change", "least_change_taken_as_resolved": "1.45 J/m²"}, "contact potential": {"bar": "missed, with an error in a change of 0.41 eV, against a bar of 0.30 and 0.82 for predicting no change", "least_change_taken_as_resolved": "0.45 eV"}}}, "warnings": ["Nothing tests how far the two crystals would react in time, or whether this interface could be grown. Other faces, endings or oxygen contents can give very different values."], "substrate": {"formula": "Ta2Se3", "space_group": "P2_1/m", "lattice_lengths_A": [6.552, 3.415, 9.216], "face": "(10-1)", "cells_in_the_ending": 1, "outer_planes_before_relaxing": "Se₂, Se at 0.5 Å, Ta at 0.8 Å, Ta₂ at 1.8 Å", "on_the_relaxed_bare_face": "each element's outermost atom lies at a depth of 0.0 Å for Se and 1.0 Å for Ta", "bare_work_function_eV": 4.58}, "film": {"formula": "TiSi", "space_group": "Pnma", "lattice_lengths_A": [6.5, 3.627, 4.988], "face": "(210)", "cells_in_the_ending": 1, "outer_planes_before_relaxing": "Ti₂Si₂, Ti₂Si₂ at 0.7 Å, Ti₂Si₂ at 2.5 Å", "on_the_relaxed_bare_face": "each element's outermost atom lies at a depth of 0.0 Å for Si and 0.4 Å for Ti", "note": "The lattice lengths are the unstrained crystal's, and the bare levels the strained film's.", "bare_work_function_eV": 4.49}, "fit": "2 cells of TiSi(210) on 3 of Ta₂Se₃(10-1), with [1-20] along [101], in 101.5 Å² and 140 atoms; the film is strained by +2.7% and +1.8% in the plane and −0.7% along its normal", "values": {"work_of_separation_J_per_m2": 0.79, "shortest_distance_across_A": 2.42, "contact_potential_eV": -0.08}, "standard_errors": {}, "definitions": {"work_of_separation_J_per_m2": "The energy to part the interface into two relaxed slabs, with the film still strained.", "shortest_distance_across_A": "The shortest distance between an atom of the substrate and one of the film.", "contact_potential_eV": "The film's work function less the substrate's, on the bare faces that join."}, "search": ["the learned potential PET-MAD, with D3's dispersion, relaxed 32 placings, and has a work of separation of 1.12 J/m² for this one", "Ta₂Se₃ ends, before relaxing and in one cell of its face, in Se₂, Se at 0.5 Å, Ta at 0.8 Å, Ta₂ at 1.8 Å", "TiSi ends, before relaxing and in one cell of its face, in Ti₂Si₂, Ti₂Si₂ at 0.7 Å, Ti₂Si₂ at 2.5 Å"], "other_endings": [], "bonding": "shortest distance across 2.42 Å (Si–Se, the film's atom first); contacts within 1.17 times their covalent radii and 0.7 Å of both atoms' shortest: Si–Se 2.0 per nm² at 2.42–2.63 Å, Ti–Se 10.8 per nm² at 2.62–3.27 Å, Si–Ta 3.0 per nm² at 2.73–2.81 Å, Ti–Ta 3.0 per nm² at 3.30–3.41 Å", "structure": {"cell_A": [[0.0, 9.912, 0.0], [-10.245, 0.0, 0.0], [0.0, 0.0, 35.84]], "symbols": "Se Se Se Ta Ta Ta Ta Se Se Se Se Se Se Ta Ta Ta Ta Se Se Se Se Se Se Ta Ta Ta Ta Se Se Se Se Se Se Ta Ta Ta Ta Se Se Se Se Se Se Ta Ta Ta Ta Se Se Se Se Se Se Ta Ta Ta Ta Se Se Se Si Si Ti Ti Ti Ti Si Si Si Si Ti Ti Ti Ti Si Si Si Si Ti Ti Ti Ti Si Si Si Si Ti Ti Ti Ti Si Si Si Si Ti Ti Ti Ti Si Si Si Si Ti Ti Ti Ti Si Si Si Si Ti Ti Ti Ti Si Si Si Si Ti Ti Ti Ti Si Si Si Si Ti Ti Ti Ti Si Si Si Si Ti Ti Ti Ti Si Si", "substrate_atoms": 60, "positions_from_the_learned_potential_A": [[-5.97, 9.64, 7.08], [-4.26, 6.41, 6.95], [-5.97, 3.42, 7.38], [-4.26, 1.59, 7.9], [-4.27, 8.29, 8.67], [-5.97, 5.81, 8.78], [-5.97, 2.62, 9.92], [-4.26, 0.7, 10.24], [-5.97, 7.7, 10.45], [-4.26, 4.6, 10.55], [-5.94, 2.53, 12.86], [-4.22, 9.22, 12.95], [-5.96, 6.31, 13.47], [-4.22, 4.46, 13.67], [-4.23, 1.23, 14.63], [-5.91, 8.75, 14.73], [-6.13, 5.42, 15.94], [-4.31, 3.51, 16.06], [-6.01, 0.71, 16.45], [-4.34, 7.43, 16.47], [-2.56, 9.64, 7.08], [-0.85, 6.41, 6.95], [-2.56, 3.42, 7.38], [-0.85, 1.59, 7.9], [-0.85, 8.29, 8.67], [-2.56, 5.81, 8.78], [-2.56, 2.62, 9.92], [-0.85, 0.7, 10.24], [-2.56, 7.7, 10.45], [-0.85, 4.6, 10.55], [-2.59, 2.52, 12.82], [-0.96, 9.23, 12.9], [-2.55, 6.35, 13.34], [-0.89, 4.44, 13.65], [-0.98, 1.25, 14.53], [-2.57, 8.67, 14.81], [-2.58, 5.42, 15.76], [-0.83, 3.57, 16.07], [-2.51, 0.64, 16.53], [-0.8, 7.4, 16.4], [-9.39, 9.64, 7.08], [-7.68, 6.41, 6.95], [-9.39, 3.42, 7.38], [-7.68, 1.59, 7.9], [-7.68, 8.29, 8.67], [-9.39, 5.81, 8.78], [-9.39, 2.62, 9.92], [-7.68, 0.7, 10.24], [-9.39, 7.7, 10.45], [-7.68, 4.6, 10.55], [-9.4, 2.51, 12.85], [-7.66, 9.17, 12.9], [-9.41, 6.28, 13.36], [-7.69, 4.44, 13.7], [-7.58, 1.22, 14.48], [-9.47, 8.66, 14.61], [-9.25, 5.47, 15.86], [-7.7, 3.4, 16.08], [-9.39, 0.67, 16.13], [-7.71, 7.66, 16.27], [-1.32, 3.13, 28.89], [-0.28, 8.09, 28.89], [-0.14, 5.53, 28.46], [-1.46, 0.58, 28.46], [-3.98, 2.6, 28.08], [-2.74, 7.56, 28.08], [-2.76, 4.93, 28.23], [-3.96, 9.89, 28.23], [-1.41, 5.85, 26.35], [-0.19, 0.89, 26.35], [-0.18, 8.2, 26.25], [-1.42, 3.24, 26.25], [-4.02, 5.26, 25.78], [-2.7, 0.31, 25.77], [-2.84, 7.62, 25.59], [-3.88, 2.66, 25.59], [-1.35, 8.55, 23.97], [-0.24, 3.6, 23.97], [-0.17, 0.98, 23.82], [-1.43, 5.93, 23.82], [-4.0, 7.98, 23.36], [-2.72, 3.02, 23.36], [-2.8, 0.41, 23.26], [-3.91, 5.36, 23.21], [-1.36, 1.35, 21.6], [-0.27, 6.29, 21.54], [-0.17, 3.69, 21.43], [-1.44, 8.65, 21.43], [-4.01, 0.74, 21.08], [-2.73, 5.7, 20.96], [-2.8, 3.1, 20.83], [-3.9, 8.05, 20.79], [-1.36, 4.05, 19.13], [-0.2, 9.06, 19.14], [-0.13, 6.44, 18.97], [-1.47, 1.44, 19.1], [-4.0, 3.61, 18.62], [-2.74, 8.46, 18.48], [-2.74, 5.82, 18.41], [-3.99, 1.04, 18.62], [-6.45, 3.13, 28.89], [-5.4, 8.09, 28.89], [-5.26, 5.53, 28.46], [-6.58, 0.58, 28.46], [-9.1, 2.6, 28.08], [-7.86, 7.56, 28.08], [-7.88, 4.93, 28.23], [-9.08, 9.89, 28.23], [-6.53, 5.85, 26.35], [-5.31, 0.89, 26.35], [-5.3, 8.2, 26.25], [-6.54, 3.24, 26.25], [-9.14, 5.26, 25.78], [-7.82, 0.31, 25.77], [-7.96, 7.62, 25.59], [-9.0, 2.66, 25.59], [-6.48, 8.55, 23.97], [-5.36, 3.6, 23.97], [-5.29, 0.98, 23.82], [-6.55, 5.93, 23.82], [-9.12, 7.98, 23.36], [-7.85, 3.02, 23.36], [-7.93, 0.41, 23.24], [-9.03, 5.36, 23.2], [-6.48, 1.36, 21.59], [-5.38, 6.31, 21.56], [-5.31, 3.72, 21.4], [-6.57, 8.65, 21.44], [-9.14, 0.74, 21.04], [-7.86, 5.7, 20.89], [-7.94, 3.09, 20.76], [-9.07, 8.06, 20.85], [-6.49, 4.05, 19.03], [-5.33, 9.04, 19.15], [-5.29, 6.43, 19.02], [-6.54, 1.41, 19.05], [-9.12, 3.57, 18.47], [-7.8, 8.44, 18.77], [-7.85, 5.87, 18.27], [-9.04, 0.99, 18.47]], "relaxed_positions_A": [[-5.97, 9.64, 7.08], [-4.26, 6.41, 6.95], [-5.97, 3.42, 7.38], [-4.26, 1.59, 7.9], [-4.27, 8.29, 8.67], [-5.97, 5.81, 8.78], [-5.97, 2.62, 9.92], [-4.26, 0.7, 10.24], [-5.97, 7.7, 10.45], [-4.26, 4.6, 10.55], [-5.95, 2.55, 12.9], [-4.21, 9.25, 12.95], [-5.94, 6.28, 13.59], [-4.13, 4.44, 13.67], [-4.17, 1.26, 14.62], [-5.84, 8.77, 14.77], [-6.24, 5.47, 16.08], [-4.33, 3.56, 16.09], [-6.01, 0.76, 16.42], [-4.34, 7.43, 16.52], [-2.56, 9.64, 7.08], [-0.85, 6.41, 6.95], [-2.56, 3.42, 7.38], [-0.85, 1.59, 7.9], [-0.85, 8.29, 8.67], [-2.56, 5.81, 8.78], [-2.56, 2.62, 9.92], [-0.85, 0.7, 10.24], [-2.56, 7.7, 10.45], [-0.85, 4.6, 10.55], [-2.59, 2.48, 12.74], [-0.98, 9.25, 12.92], [-2.58, 6.4, 13.33], [-1.02, 4.44, 13.62], [-1.01, 1.3, 14.52], [-2.6, 8.67, 14.86], [-2.6, 5.45, 15.74], [-0.83, 3.62, 16.04], [-2.48, 0.67, 16.56], [-0.81, 7.4, 16.45], [-9.39, 9.64, 7.08], [-7.68, 6.41, 6.95], [-9.39, 3.42, 7.38], [-7.68, 1.59, 7.9], [-7.68, 8.29, 8.67], [-9.39, 5.81, 8.78], [-9.39, 2.62, 9.92], [-7.68, 0.7, 10.24], [-9.39, 7.7, 10.45], [-7.68, 4.6, 10.55], [-9.41, 2.54, 12.87], [-7.66, 9.18, 12.97], [-9.44, 6.26, 13.47], [-7.69, 4.44, 13.83], [-7.61, 1.28, 14.51], [-9.53, 8.7, 14.65], [-9.15, 5.5, 16.0], [-7.71, 3.4, 16.18], [-9.43, 0.72, 16.16], [-7.71, 7.75, 16.31], [-1.29, 3.04, 29.0], [-0.24, 8.0, 29.0], [-0.11, 5.44, 28.57], [-1.42, 0.49, 28.57], [-3.95, 2.51, 28.19], [-2.7, 7.47, 28.19], [-2.72, 4.84, 28.34], [-3.93, 9.8, 28.34], [-1.38, 5.76, 26.46], [-0.15, 0.8, 26.46], [-0.15, 8.11, 26.36], [-1.38, 3.15, 26.36], [-3.98, 5.17, 25.89], [-2.67, 0.21, 25.88], [-2.81, 7.53, 25.7], [-3.84, 2.57, 25.7], [-1.32, 8.46, 24.08], [-0.21, 3.5, 24.08], [-0.13, 0.89, 23.93], [-1.39, 5.84, 23.93], [-3.96, 7.89, 23.47], [-2.69, 2.93, 23.47], [-2.77, 0.32, 23.36], [-3.87, 5.28, 23.31], [-1.34, 1.29, 21.71], [-0.23, 6.23, 21.65], [-0.12, 3.63, 21.52], [-1.42, 8.59, 21.52], [-3.97, 0.71, 21.18], [-2.69, 5.67, 21.05], [-2.76, 3.07, 20.93], [-3.87, 8.02, 20.87], [-1.34, 3.99, 19.2], [-0.16, 9.0, 19.21], [-0.09, 6.38, 19.08], [-1.45, 1.39, 19.2], [-3.97, 3.55, 18.7], [-2.7, 8.41, 18.55], [-2.72, 5.76, 18.48], [-3.97, 0.97, 18.7], [-6.41, 3.04, 29.0], [-5.36, 8.0, 29.0], [-5.23, 5.44, 28.57], [-6.54, 0.49, 28.57], [-9.07, 2.51, 28.19], [-7.83, 7.47, 28.19], [-7.84, 4.84, 28.34], [-9.05, 9.8, 28.34], [-6.5, 5.76, 26.46], [-5.27, 0.8, 26.46], [-5.27, 8.11, 26.36], [-6.5, 3.15, 26.36], [-9.11, 5.17, 25.89], [-7.79, 0.21, 25.88], [-7.93, 7.53, 25.7], [-8.96, 2.57, 25.7], [-6.44, 8.46, 24.08], [-5.33, 3.5, 24.08], [-5.26, 0.89, 23.93], [-6.52, 5.84, 23.93], [-9.08, 7.89, 23.47], [-7.81, 2.93, 23.47], [-7.91, 0.32, 23.34], [-8.99, 5.27, 23.3], [-6.45, 1.3, 21.7], [-5.34, 6.25, 21.66], [-5.26, 3.65, 21.51], [-6.54, 8.58, 21.55], [-9.12, 0.73, 21.13], [-7.82, 5.68, 21.0], [-7.88, 3.06, 20.89], [-9.05, 8.03, 20.95], [-6.46, 4.0, 19.14], [-5.33, 9.0, 19.22], [-5.26, 6.38, 19.1], [-6.5, 1.38, 19.17], [-9.11, 3.48, 18.64], [-7.77, 8.41, 18.85], [-7.84, 5.81, 18.37], [-8.98, 0.9, 18.54]], "largest_force_eV_per_A": 0.053}, "run_times": ["structure search with the learned potential PET-MAD and D3 (140 atoms): 191 s on 16 vCPUs (AMD EPYC).", "r²SCAN+rVV10 relaxation of a slab in our DFT code, 3 runs (60 to 140 atoms): 110 to 762 s each on 16 vCPUs (Intel Xeon).", "r²SCAN+rVV10 single point of a slab in our DFT code, 3 runs (60 to 140 atoms): 84 to 470 s each on 16 vCPUs (Intel Xeon)."]}